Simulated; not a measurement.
{"material": "MoSi₂N₄ on GaTe", "family": "stacked monolayers of unlike semiconductors", "design": {"first": "GaTe", "second": "MoSi2N4"}, "method": "VASP, version 6.6.1. Each free sheet is relaxed in r²SCAN+rVV10 within its structure type, after a rough relaxation in PBEsol. Its band edges against the vacuum are HSE06's, plus the shift that spin–orbit coupling gives them in r²SCAN. A common cell of the two, strained by up to about 3% and relaxed in r²SCAN+rVV10, gives the binding energy, the spacing, and the dipole that joining makes, which is added to the free sheets' offsets.", "check_against_measurements": {"summary": "No barrier for electrons was scored against a measurement in this family. Five between dichalcogenides of Mo, W or Pt were missed by 0.07 eV on average (Baranowski 2017, Li 2021, Catanzaro 2023, Zhao 2024, Zhang 2025). The one that was found for another sheet, from MoS₂ into BN, is converted from two measurements for holes that disagree (Xing 2020, Huberich 2026), and the calculation is 1.3 eV under their mean. The barrier for holes failed its check, mostly through doubtful measurements that it missed by up to 2.8 eV, as from WSe₂ into SnS₂ (Zribi 2019). It was 0.4 to 0.5 eV too small into BN from three dichalcogenides (Ulstrup 2019, Sushko 2020, Magorrian 2022), and 0.4 too large from MoSe₂ into PbI₂ (Xiao 2020). From WS₂ into GaS it is 0.97 eV, against 0.58 for stoichiometric GaS and 0.92 for a sulphur-poor film (Lu 2021). The least change below is a guess from those misses. No binding energy was checked.", "properties": {"barrier for electrons": {"bar": "unchecked", "least_change_taken_as_resolved": "0.6 eV"}}, "failed": {"barrier for holes": "an error in a change of 1.12 eV, against a bar of 0.35 and 1.07 for predicting no change, mostly through three doubtful measurements among nine"}}, "no_result": "The search for the sheets' spacing did not settle.", "run_times": ["r²SCAN+rVV10 relaxation of a free sheet in VASP, on 8×8 k-points (4 atoms): 214 s on 16 vCPUs (AMD EPYC).", "r²SCAN and HSE06 bands of a free sheet in VASP, on 12×12 k-points (4 atoms): 243 s on 16 vCPUs (AMD EPYC).", "r²SCAN bands of a free sheet with spin–orbit coupling in VASP, on 24×24 k-points (4 atoms): 736 s on 16 vCPUs (AMD EPYC).", "r²SCAN+rVV10 relaxation of a free sheet in VASP, on 11×11 k-points (7 atoms): 274 s on 16 vCPUs (AMD EPYC).", "r²SCAN and HSE06 bands of a free sheet in VASP, on 18×18 k-points (7 atoms): 652 s on 16 vCPUs (AMD EPYC).", "r²SCAN bands of a free sheet with spin–orbit coupling in VASP, on 36×36 k-points (7 atoms): 865 s on 16 vCPUs (AMD EPYC).", "a step, with no result: 8,328 s on 60 vCPUs (AMD EPYC)."]}